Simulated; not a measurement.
{"formula": "RbAl2Br8", "space_group": "C2/m", "property": "Bader charges", "method": {"name": "r²SCAN+rVV10, with Bader's analysis of the density", "program": "our DFT code", "known_error": "In our tests on over 100 crystals, our DFT code's and VASP's mean charges of an element differed by 0.01 e in the median, and by about 0.3 e at most, in perchlorates, where our DFT code's match a calculation with all the electrons."}, "notes": ["Sites are numbered by element in the order of the structure's list, and are given only where an element's atoms differ by 0.05 e or more.", "A Bader charge is not an oxidation state: in a salt it's usually smaller, and in an alloy it also counts how the atoms share the space.", "Our own script averages the atoms' charges, and gives any maximum of the density on a bond between two like atoms of a non-metal or metalloid to those atoms.", "Electrons between the atoms, as in an electride, count as an atom's unless the density has a maximum there."], "caution": "The crystal's structure or ground state is in some doubt; see the notes after the results.", "values": {"mean_charges_e": {"Rb": 0.88, "Al": 2.36, "Br": -0.7}, "charges_of_unlike_sites_e": {"Br1": -0.78, "Br2": -0.8, "Br3": -0.61}, "mean_basin_volumes_Å3": {"Rb": 29.1, "Al": 5.3, "Br": 40.0}}, "structure": {"cell": {"a": 13.736, "b": 6.607, "c": 8.835, "beta": 111.85}, "sites": [["Rb", "2a", 0, 0, 0], ["Al", "4i", 0.204, 0, 0.6718], ["Br", "4i", 0.1828, 0, 0.4029], ["Br", "4i", 0.377, 0, 0.8417], ["Br", "8j", 0.1096, 0.2566, 0.7373]], "relaxed_in": "r²SCAN+rVV10", "starting_structure": "a calculated one from the Alexandria database"}, "ground_state": {"method": "r²SCAN+rVV10", "program": "our DFT code", "energy_above_hull_meV_per_atom": 82, "magnetic_order": "none", "kind_of_order_is_decided_in_this_method": false}, "notes_on_the_results": {"notes": ["The basins leave out 3% of the cell, where the density is under 0.001 electrons per bohr³.", "The remaining notes are on the crystal's structure and ground state.", "The crystal's relaxation moved far from the starting structure.", "The crystal's strongest bonds, judged by their lengths, formed chains before its relaxation, and now form a three-dimensional network.", "The magnetic order is undecided, since the lowest states are too close to rank with confidence.", "The ground state's Fermi level lies about 0.2 eV below a gap of about 4.4 eV, with 1 hole between them for every 11 atoms.", "In our runs, under 1% of the halogen-rich crystals that began from a measured structure were metals without moments. So the real crystal may distort, split its valences or take moments, and have a gap, though HSE06 seldom opened one in such a metal's own structure."]}, "run_times": {"this_property": ["Our DFT code, r²SCAN+rVV10 single point with Bader charges (11 atoms, 240 k-points): 40 s on 16 vCPUs (Intel Xeon)."]}}